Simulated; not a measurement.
{"formula": "Hf2Al3C4", "space_group": "P6_3/mmc", "property": "shifts of the vibrations at Γ with pressure", "method": {"name": "harmonic modes at Γ, from force constants by perturbation theory in r²SCAN, in cells with 2% less and more volume, with the shape and atoms relaxed", "program": "The DFT code, with our own scripts for the modes and their slopes", "known_error": "In our only test on a metal, Sb, the slope was nearly twice the measured one, while in 14 insulators without moments, half of 62 measured slopes, all under 10 cm⁻¹ per GPa, were met within 0.4."}, "notes": ["A Grüneisen parameter is −d ln ν/d ln V, and a slope is that times the frequency over the bulk modulus, both at zero pressure and 0 K.", "In our tests, two codes' Grüneisen parameters differed by up to 0.15 for lines above 170 cm⁻¹, and mostly by up to 0.4 for those from 90 to 150, and none under 90 was compared. For a line near 90 cm⁻¹ that pressure softens fast, they were −5.9 and −4.4.", "In our tests on 20 non-magnetic metals in r²SCAN, 1.5 times the k-points along each axis changed the highest line's Grüneisen parameter by 3% or less in 18, and by 10 and 14% in the other two.", "The k-points can move a metal's low modes far: in our tests a denser mesh raised one by half in one metal, and made a large imaginary one real in another.", "Wavevectors q are in the reciprocal axes of the conventional cell.", "The values leave out spin–orbit coupling."], "caution": "Some of these results are doubtful; see the notes after them.", "values": {"highest_mode_slope_cm-1_per_GPa": 4.5, "highest_mode_gruneisen_parameter": 1.15, "least_gruneisen_parameter_of_modes_from_50_cm-1": 1.1, "modes": [{"frequency_cm-1": 56, "symmetry": "E2u", "allowed_in": "neither Raman nor infrared", "gruneisen_parameter": 1.3, "slope_cm-1_per_GPa": 0.3, "kinetic_energy_and_motion": "Hf 91%"}, {"frequency_cm-1": 79, "symmetry": "B2u", "allowed_in": "neither Raman nor infrared", "gruneisen_parameter": 2.1, "slope_cm-1_per_GPa": 0.8, "kinetic_energy_and_motion": "Hf 91%"}, {"frequency_cm-1": 98, "symmetry": "E2g", "allowed_in": "Raman", "gruneisen_parameter": 1.4, "slope_cm-1_per_GPa": 0.7, "kinetic_energy_and_motion": "Hf 60%, Al 29%"}, {"frequency_cm-1": 112, "symmetry": "B1g", "allowed_in": "neither Raman nor infrared", "gruneisen_parameter": 1.5, "slope_cm-1_per_GPa": 0.8, "kinetic_energy_and_motion": "Al 72%, Hf 25%"}, {"frequency_cm-1": 116, "symmetry": "E1g", "allowed_in": "Raman", "gruneisen_parameter": 1.6, "slope_cm-1_per_GPa": 0.9, "kinetic_energy_and_motion": "Hf 96%"}, {"frequency_cm-1": 151, "symmetry": "E2g", "allowed_in": "Raman", "gruneisen_parameter": 1.9, "slope_cm-1_per_GPa": 1.4, "kinetic_energy_and_motion": "Al 45%, Hf 39%, C 16%"}, {"frequency_cm-1": 151, "symmetry": "E1u", "allowed_in": "infrared", "gruneisen_parameter": 1.7, "slope_cm-1_per_GPa": 1.3, "kinetic_energy_and_motion": "Al 57%, Hf 22%, C 21%"}, {"frequency_cm-1": 154, "symmetry": "A2u", "allowed_in": "infrared", "gruneisen_parameter": 1.5, "slope_cm-1_per_GPa": 1.1, "kinetic_energy_and_motion": "Al 86%"}, {"frequency_cm-1": 195, "symmetry": "A1g", "allowed_in": "Raman", "gruneisen_parameter": 1.19, "slope_cm-1_per_GPa": 1.1, "kinetic_energy_and_motion": "Hf 92%"}, {"frequency_cm-1": 210, "symmetry": "B1g", "allowed_in": "neither Raman nor infrared", "gruneisen_parameter": 1.15, "slope_cm-1_per_GPa": 1.2, "kinetic_energy_and_motion": "Hf 57%, Al 35%"}, {"frequency_cm-1": 245, "symmetry": "E1g", "allowed_in": "Raman", "gruneisen_parameter": 1.3, "slope_cm-1_per_GPa": 1.6, "kinetic_energy_and_motion": "Al 74%, C 22%"}, {"frequency_cm-1": 249, "symmetry": "E2u", "allowed_in": "neither Raman nor infrared", "gruneisen_parameter": 1.31, "slope_cm-1_per_GPa": 1.6, "kinetic_energy_and_motion": "Al 74%, C 20%"}, {"frequency_cm-1": 285, "symmetry": "E2g", "allowed_in": "Raman", "gruneisen_parameter": 1.12, "slope_cm-1_per_GPa": 1.6, "kinetic_energy_and_motion": "Al 75%, C 24%"}, {"frequency_cm-1": 286, "symmetry": "A2u", "allowed_in": "infrared", "gruneisen_parameter": 1.65, "slope_cm-1_per_GPa": 2.3, "kinetic_energy_and_motion": "C 44%, Al 39%, Hf 17%"}, {"frequency_cm-1": 287, "symmetry": "E1u", "allowed_in": "infrared", "gruneisen_parameter": 1.13, "slope_cm-1_per_GPa": 1.6, "kinetic_energy_and_motion": "Al 75%, C 23%"}, {"frequency_cm-1": 296, "symmetry": "B1g", "allowed_in": "neither Raman nor infrared", "gruneisen_parameter": 1.59, "slope_cm-1_per_GPa": 2.3, "kinetic_energy_and_motion": "C 45%, Al 38%, Hf 17%"}, {"frequency_cm-1": 390, "symmetry": "B2u", "allowed_in": "neither Raman nor infrared", "gruneisen_parameter": 1.88, "slope_cm-1_per_GPa": 3.6, "kinetic_energy_and_motion": "Al 64%, C 29%"}, {"frequency_cm-1": 402, "symmetry": "A1g", "allowed_in": "Raman", "gruneisen_parameter": 1.83, "slope_cm-1_per_GPa": 3.6, "kinetic_energy_and_motion": "Al 66%, C 26%"}, {"frequency_cm-1": 514, "symmetry": "A2u", "allowed_in": "infrared", "gruneisen_parameter": 1.41, "slope_cm-1_per_GPa": 3.5, "kinetic_energy_and_motion": "C 53%, Al 46%"}, {"frequency_cm-1": 527, "symmetry": "B1g", "allowed_in": "neither Raman nor infrared", "gruneisen_parameter": 1.39, "slope_cm-1_per_GPa": 3.6, "kinetic_energy_and_motion": "C 53%, Al 47%"}, {"frequency_cm-1": 555, "symmetry": "E2u", "allowed_in": "neither Raman nor infrared", "gruneisen_parameter": 1.4, "slope_cm-1_per_GPa": 3.8, "kinetic_energy_and_motion": "C 94%"}, {"frequency_cm-1": 556, "symmetry": "E1u", "allowed_in": "infrared", "gruneisen_parameter": 1.4, "slope_cm-1_per_GPa": 3.8, "kinetic_energy_and_motion": "C 94%"}, {"frequency_cm-1": 580, "symmetry": "B2u", "allowed_in": "neither Raman nor infrared", "gruneisen_parameter": 1.12, "slope_cm-1_per_GPa": 3.2, "kinetic_energy_and_motion": "C 92%"}, {"frequency_cm-1": 597, "symmetry": "A2u", "allowed_in": "infrared", "gruneisen_parameter": 1.15, "slope_cm-1_per_GPa": 3.3, "kinetic_energy_and_motion": "C 96%"}, {"frequency_cm-1": 597, "symmetry": "E1g", "allowed_in": "Raman", "gruneisen_parameter": 1.67, "slope_cm-1_per_GPa": 4.9, "kinetic_energy_and_motion": "C 77%, Al 23%; stretches Al–C"}, {"frequency_cm-1": 598, "symmetry": "E2g", "allowed_in": "Raman", "gruneisen_parameter": 1.67, "slope_cm-1_per_GPa": 4.9, "kinetic_energy_and_motion": "C 77%, Al 23%; stretches Al–C"}, {"frequency_cm-1": 607, "symmetry": "E2u", "allowed_in": "neither Raman nor infrared", "gruneisen_parameter": 1.61, "slope_cm-1_per_GPa": 4.8, "kinetic_energy_and_motion": "C 81%, Al 19%; stretches Al–C"}, {"frequency_cm-1": 608, "symmetry": "E1u", "allowed_in": "infrared", "gruneisen_parameter": 1.61, "slope_cm-1_per_GPa": 4.8, "kinetic_energy_and_motion": "C 81%, Al 19%; stretches Al–C"}, {"frequency_cm-1": 643, "symmetry": "A1g", "allowed_in": "Raman", "gruneisen_parameter": 1.1, "slope_cm-1_per_GPa": 3.4, "kinetic_energy_and_motion": "C 70%, Al 29%"}, {"frequency_cm-1": 646, "symmetry": "B2u", "allowed_in": "neither Raman nor infrared", "gruneisen_parameter": 1.1, "slope_cm-1_per_GPa": 3.5, "kinetic_energy_and_motion": "C 74%, Al 26%"}, {"frequency_cm-1": 762, "symmetry": "A2u", "allowed_in": "infrared", "gruneisen_parameter": 1.93, "slope_cm-1_per_GPa": 7.1, "kinetic_energy_and_motion": "C 91%; stretches Al–C"}, {"frequency_cm-1": 765, "symmetry": "B1g", "allowed_in": "neither Raman nor infrared", "gruneisen_parameter": 1.92, "slope_cm-1_per_GPa": 7.1, "kinetic_energy_and_motion": "C 91%; stretches Al–C"}, {"frequency_cm-1": 815, "symmetry": "E2g", "allowed_in": "Raman", "gruneisen_parameter": 1.15, "slope_cm-1_per_GPa": 4.5, "kinetic_energy_and_motion": "C 72%, Al 28%; stretches Al–C"}, {"frequency_cm-1": 815, "symmetry": "E1u", "allowed_in": "infrared", "gruneisen_parameter": 1.15, "slope_cm-1_per_GPa": 4.5, "kinetic_energy_and_motion": "C 72%, Al 28%; stretches Al–C"}], "bulk_modulus_GPa": 206, "percent_change_of_axes_for_1_percent_of_volume": {"a": 0.3, "c": 0.4}}, "structure": {"cell": {"a": 3.324, "c": 22.055}, "sites": [["Hf", "4f", "1/3", "2/3", 0.5578], ["Al", "2c", "1/3", "2/3", 0.25], ["Al", "4e", 0, 0, 0.1588], ["C", "2a", 0, 0, 0], ["C", "2b", 0, 0, 0.25], ["C", "4f", "1/3", "2/3", 0.1273]], "relaxed_in": "r²SCAN", "starting_structure": "a calculated one from the Materials Project"}, "ground_state": {"method": "r²SCAN", "program": "dft", "energy_above_hull_meV_per_atom": 0, "magnetic_order": "none"}, "notes_on_the_results": {"notes": ["If it's really a metal, free electrons largely hide the infrared lines.", "Its harmonic spectrum, by frozen waves, has a mode of 53i cm⁻¹ at q = (1/4, 1/4, 0), so the crystal may distort at 0 K, and all of this is for the undistorted structure."]}, "run_times": {"this_property": ["r²SCAN relaxation in a fixed cell, 5 runs (18 atoms, 675 k-points): from 14 s (2 steps) to 22 s (4 steps) on 16 vCPUs (AMD EPYC), summing to 81 s.", "r²SCAN DFPT Γ-point phonons with their ground state, 3 runs (18 atoms, 675 k-points): 19 to 29 min each on 16 vCPUs, summing to 68 min.", "Together these used 19 vCPU-hours."]}}